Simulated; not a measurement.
{"material": "amorphous SiO₂/largely crystalline HfO₂ with an oxide layer of 50% Dy and 50% P", "family": "dipole layers between amorphous silica and largely crystalline hafnia", "design": {"dopant": "Dy", "codopant": "P", "share": 50}, "added_cations_1e14_per_cm2": {"Dy": 3.63, "P": 3.63}, "method": "Learned potentials made this structure. NEP89 quenched the two films, and PET-MAD relaxed them, and then, with every mass set to 25 u, melted the middle of the stack at 5000 K, held it at 3200 K for 4.5 ps, cooled it to 1400 K in 9 ps and then to 100 K, and relaxed it. r²SCAN in our DFT code at 500 eV (PAW, Γ point, dipole correction) then relaxed it for up to 12 steps, towards 0.12 eV/Å. Atoms tagged 0 stayed where the potentials put them, and those tagged 2 moved as one body. The undoped stacks' and crystalline oxides' values were calculated beforehand in our DFT code, with the same PAW files. A threshold shift is the vacuum step of a blank, which is the same stack with a layer of HfO₂, less this stack's. The learned potential is poor for open 4f shells, so it melted Y in place of Dy, and only the DFT relaxation tells the two apart. There Dy is trivalent, with its 4f electrons held in the core, so their levels are left out of the gap. In trials with P alone, no chain of bonds joined the silica to the hafnia in 3 of 16 cells. The shift of such a cell is that of two separate faces with the oxide between them, and not of a bonded gate stack.", "check_against_measurements": "This method missed its check: for six elements, differences between mean shifts were 0.32 V off, where 0.25 was allowed and predicting no change gives 0.44. That supports a large change's direction, and not its size. The other quantities are unchecked. Measured with Dy alone, in other stacks: about −0.25 V from a 1 nm cap, of which an unknown share reached the interface (Van Elshocht et al., Journal of Vacuum Science and Technology B 27, 209, 2009). No measured shift was compared for P.", "limits": "There is no silicon channel, gate metal or fixed charge, and the layer was put at the interface by hand. The potentials have no explicit long-range electrostatics. PET-MAD's energies favour large dipoles more than r²SCAN's do, so it probably exaggerates differences between layers. The slab's free faces can set its gap. The melt's height is fixed by an assumed volume for each oxide, which the added thickness mostly repeats.", "note": "This is one small glass. Its step scatters from glass to glass by 0.6 to 1.2 V, depending on the layer, so only the mean of many is a prediction. A state's shares are as our DFT code divides it among the atoms, and another division would give other shares.", "caution": "Some of these results are doubtful; see the notes after them.", "zero_of_the_shifts": "The blank only adds HfO₂ to HfO₂, which should shift nothing, yet its vacuum step lies 0.26 ± 0.05 V from that of the stack with no layer, for an unknown cause. So the zero of these shifts is unsure by about that much, and those from the blank were mostly more negative than the measured ones. This layer's mean shift is negative from the blank and positive from the stack with no layer, so the calculation doesn't show which way it moves a threshold.", "threshold_shift_of_all_cells_V": {"mean": -0.204, "standard_error": 0.08, "cells": 128, "mean_from_the_stack_with_no_layer": 0.061}, "r2SCAN": {"vacuum_step_hafnia_less_silica_eV": -1.437, "slab_gap_eV": 3.883, "highest_filled_state_shares": {"Si": 0.0, "O": 0.95, "Hf": 0.04, "Dy": 0.0, "P": 0.01}, "lowest_empty_state_shares": {"Si": 0.0, "O": 0.38, "Hf": 0.62, "Dy": 0.0, "P": 0.0}, "threshold_shift_V": -0.089, "largest_force_left_eV_per_angstrom": 0.111, "dopants": {"Dy": {"effective_coordination_number": 5.49, "oxygen_bond_angstrom": 2.262, "share_of_its_oxygens_on_Si": 0.38, "share_of_its_oxygens_on_Hf": 0.52}, "P": {"effective_coordination_number": 3.89, "oxygen_bond_angstrom": 1.539, "share_of_its_oxygens_on_Si": 0.13, "share_of_its_oxygens_on_Hf": 0.53}}, "Si_O_Si_bridges": 43, "oxygens_on_one_Si": 10, "O_O_bonds": 0}, "structure_from_the_learned_potentials": {"cell_angstrom": [10.5, 10.5, 30.0], "elements": "Si Si O O Si O Si O Si Si O O O O O O Si O O Si O O Si O O O O O Si O O O O Si O O Si Si O O Si O Si Si O O Si Si O O O O O O Si O O O O O O O Si O O Si O Si Si O O Si O O O Hf Hf O Hf Hf O Hf Hf O O O O O O Hf O O O O O O O O O Hf Hf O O O Hf Hf O O O Hf O O O O Hf O Hf O O Hf Hf O Hf Hf Hf Hf O O O O O Hf O Hf O O O O O Hf O O O Hf O O Dy O O O O O P P Dy O O O O O O O Dy O P P O Dy", "tags": "101011110001111000100001101100000001100111100011101010011100011000010001112212221112122122111221222121121112122221211122121121211122221121211122111111111111111111111111", "positions_angstrom": [[1.104, 2.971, 12.183], [3.743, 7.962, 6.365], [9.277, 6.406, 11.936], [6.683, 7.696, 8.26], [9.885, 5.096, 12.638], [1.274, 7.796, 9.718], [6.165, 8.429, 11.566], [2.727, 5.631, 9.418], [7.82, 4.75, 7.418], [2.595, 2.684, 7.694], [5.491, 1.182, 6.531], [5.621, 7.874, 18.409], [2.346, 5.029, 15.415], [5.708, 0.49, 18.805], [5.888, 9.725, 10.612], [7.615, 5.301, 8.936], [2.109, 6.927, 8.674], [10.08, 1.79, 8.531], [6.155, 7.038, 10.66], [6.416, 6.373, 9.144], [4.412, 10.348, 8.493], [3.906, 3.559, 8.013], [4.159, 0.345, 6.957], [7.613, 8.512, 12.333], [5.187, 8.486, 12.922], [9.396, 4.462, 7.254], [6.467, 10.334, 14.388], [4.315, 1.331, 10.742], [6.806, 7.455, 6.648], [1.114, 6.364, 7.542], [6.284, 1.548, 9.028], [2.072, 2.208, 9.13], [2.573, 7.153, 5.513], [4.028, 4.717, 9.134], [5.128, 5.672, 8.481], [0.496, 1.928, 11.096], [0.022, 8.803, 9.524], [6.64, 1.864, 7.462], [7.368, 5.939, 6.392], [2.687, 2.795, 12.275], [8.991, 2.451, 13.273], [0.692, 4.51, 11.84], [9.165, 8.0, 12.174], [9.496, 8.738, 6.72], [3.752, 9.564, 6.065], [1.523, 3.654, 7.021], [5.346, 9.186, 14.405], [0.732, 1.392, 9.592], [4.399, 3.992, 10.551], [0.493, 5.216, 5.325], [0.233, 2.72, 13.648], [6.892, 3.44, 7.185], [9.028, 0.976, 12.668], [9.544, 8.254, 8.281], [1.056, 6.641, 5.95], [9.644, 8.764, 10.849], [5.587, 8.152, 15.661], [4.048, 10.211, 14.798], [3.296, 7.754, 7.929], [2.926, 1.389, 6.804], [8.011, 1.134, 7.065], [4.612, 1.893, 16.979], [4.197, 2.728, 11.593], [10.473, 7.84, 5.768], [5.292, 7.533, 6.032], [9.605, 1.288, 7.037], [10.063, 10.273, 6.655], [5.254, 0.474, 9.749], [0.107, 3.94, 6.317], [7.954, 8.522, 6.178], [10.096, 2.412, 5.928], [5.522, 7.097, 16.94], [8.888, 7.305, 16.138], [0.633, 9.714, 20.528], [1.87, 4.052, 22.858], [8.59, 0.551, 24.24], [1.965, 9.218, 18.902], [4.588, 7.556, 22.665], [3.343, 0.553, 24.25], [6.004, 2.302, 23.139], [8.43, 2.574, 20.854], [9.922, 7.753, 20.546], [1.968, 6.084, 18.44], [9.841, 4.055, 22.654], [0.6, 2.217, 21.107], [9.84, 0.554, 22.658], [4.639, 2.306, 24.616], [8.672, 9.412, 20.805], [4.589, 0.556, 22.662], [0.757, 5.803, 23.14], [1.234, 7.464, 19.78], [10.33, 5.817, 21.072], [8.564, 0.607, 18.805], [9.838, 7.554, 22.655], [1.869, 7.555, 22.86], [4.728, 4.11, 15.545], [9.887, 2.305, 24.614], [7.447, 9.304, 24.664], [7.447, 5.799, 24.669], [8.611, 2.48, 17.808], [6.004, 9.303, 23.142], [3.208, 4.333, 17.681], [0.338, 5.568, 17.053], [2.196, 2.303, 24.675], [8.619, 5.955, 17.426], [9.675, 0.743, 20.521], [3.576, 6.37, 19.555], [2.198, 9.304, 24.674], [1.589, 7.822, 17.458], [3.342, 7.553, 24.251], [7.119, 0.553, 22.848], [4.589, 4.06, 22.664], [1.869, 0.553, 22.861], [10.17, 9.585, 16.012], [0.756, 2.302, 23.143], [5.693, 2.248, 21.001], [1.914, 2.676, 18.539], [3.035, 1.33, 19.556], [9.888, 9.299, 24.614], [8.593, 7.549, 24.241], [10.096, 3.919, 20.492], [7.446, 2.3, 24.663], [4.524, 0.489, 20.541], [4.882, 7.431, 20.399], [0.755, 9.302, 23.143], [0.392, 4.034, 15.667], [7.119, 4.053, 22.849], [5.899, 9.302, 20.924], [8.762, 3.898, 12.544], [0.894, 0.28, 17.921], [7.116, 7.551, 22.856], [3.342, 4.053, 24.25], [9.888, 5.8, 24.611], [8.592, 4.05, 24.239], [10.334, 2.47, 18.835], [8.991, 3.985, 16.514], [4.639, 5.804, 24.626], [8.466, 4.403, 19.148], [2.196, 5.804, 24.671], [6.85, 3.789, 20.428], [8.698, 7.363, 19.007], [6.099, 5.729, 20.91], [4.641, 9.305, 24.62], [6.002, 5.8, 23.147], [10.361, 5.442, 14.172], [7.946, 2.321, 14.484], [0.399, 7.416, 15.445], [3.248, 9.718, 17.134], [1.38, 4.381, 19.479], [4.06, 6.325, 16.675], [0.736, 10.27, 9.46], [1.711, 0.42, 15.546], [2.834, 9.742, 15.683], [5.841, 1.638, 17.772], [7.366, 9.304, 19.123], [3.554, 9.16, 20.116], [2.302, 8.528, 14.99], [6.658, 5.976, 17.027], [9.868, 1.455, 16.228], [7.016, 1.348, 16.8], [9.858, 8.474, 13.54], [5.222, 2.678, 12.805], [8.622, 10.207, 14.306], [6.488, 2.885, 18.527], [3.63, 4.833, 16.247], [0.389, 0.34, 16.473], [1.502, 2.762, 16.646], [5.78, 2.175, 14.757]]}, "structure_after_r2SCAN": {"cell_angstrom": [10.5, 10.5, 30.0], "elements": "Si Si O O Si O Si O Si Si O O O O O O Si O O Si O O Si O O O O O Si O O O O Si O O Si Si O O Si O Si Si O O Si Si O O O O O O Si O O O O O O O Si O O Si O Si Si O O Si O O O Hf Hf O Hf Hf O Hf Hf O O O O O O Hf O O O O O O O O O Hf Hf O O O Hf Hf O O O Hf O O O O Hf O Hf O O Hf Hf O Hf Hf Hf Hf O O O O O Hf O Hf O O O O O Hf O O O Hf O O Dy O O O O O P P Dy O O O O O O O Dy O P P O Dy", "tags": "101011110001111000100001101100000001100111100011101010011100011000010001112212221112122122111221222121121112122221211122121121211122221121211122111111111111111111111111", "positions_angstrom": [[1.078, 2.921, 12.056], [3.743, 7.962, 6.365], [9.249, 6.371, 11.674], [6.683, 7.696, 8.26], [9.823, 5.032, 12.367], [1.268, 7.776, 9.731], [6.153, 8.418, 11.481], [2.73, 5.632, 9.414], [7.82, 4.75, 7.418], [2.595, 2.684, 7.694], [5.491, 1.182, 6.531], [5.512, 7.713, 18.091], [2.225, 4.928, 15.15], [5.611, 0.323, 18.437], [5.937, 9.736, 10.556], [7.615, 5.301, 8.936], [2.109, 6.927, 8.674], [10.08, 1.79, 8.531], [6.14, 7.013, 10.637], [6.416, 6.373, 9.144], [4.412, 10.348, 8.493], [3.906, 3.559, 8.013], [4.159, 0.345, 6.957], [7.598, 8.473, 12.267], [5.102, 8.43, 12.743], [9.396, 4.462, 7.254], [6.399, 10.27, 14.175], [4.242, 1.291, 10.674], [6.806, 7.455, 6.648], [1.114, 6.364, 7.542], [6.284, 1.548, 9.028], [2.072, 2.208, 9.13], [2.573, 7.153, 5.513], [4.028, 4.717, 9.134], [5.128, 5.672, 8.481], [0.509, 1.793, 11.054], [0.042, 8.799, 9.487], [6.64, 1.864, 7.462], [7.368, 5.939, 6.392], [2.662, 2.783, 12.212], [8.902, 2.39, 13.014], [0.65, 4.429, 11.613], [9.141, 7.948, 12.019], [9.496, 8.738, 6.72], [3.752, 9.564, 6.065], [1.523, 3.654, 7.021], [5.266, 9.14, 14.203], [0.754, 1.341, 9.538], [4.385, 3.985, 10.528], [0.493, 5.216, 5.325], [0.137, 2.677, 13.464], [6.892, 3.44, 7.185], [8.938, 0.908, 12.433], [9.544, 8.254, 8.281], [1.056, 6.641, 5.95], [9.607, 8.826, 10.768], [5.485, 8.075, 15.418], [3.955, 10.148, 14.533], [3.296, 7.754, 7.929], [2.926, 1.389, 6.804], [8.011, 1.134, 7.065], [4.532, 1.747, 16.624], [4.155, 2.697, 11.503], [10.473, 7.84, 5.768], [5.292, 7.533, 6.032], [9.605, 1.288, 7.037], [10.063, 10.273, 6.655], [5.256, 0.473, 9.729], [0.107, 3.94, 6.317], [7.954, 8.522, 6.178], [10.096, 2.412, 5.928], [5.413, 6.956, 16.628], [8.765, 7.197, 15.792], [0.524, 9.54, 20.21], [1.761, 3.897, 22.463], [8.48, 0.396, 23.845], [1.871, 9.08, 18.57], [4.479, 7.402, 22.27], [3.234, 0.398, 23.854], [5.895, 2.148, 22.744], [8.318, 2.402, 20.454], [9.812, 7.606, 20.163], [1.873, 5.939, 18.09], [9.731, 3.9, 22.259], [0.5, 2.062, 20.705], [9.73, 0.399, 22.263], [4.53, 2.151, 24.221], [8.559, 9.265, 20.434], [4.48, 0.402, 22.267], [0.647, 5.648, 22.745], [1.124, 7.316, 19.41], [10.21, 5.672, 20.679], [8.476, 0.448, 18.427], [9.729, 7.399, 22.26], [1.76, 7.4, 22.465], [4.618, 4.012, 15.207], [9.778, 2.151, 24.219], [7.338, 9.149, 24.269], [7.337, 5.644, 24.274], [8.498, 2.351, 17.471], [5.895, 9.148, 22.747], [3.145, 4.166, 17.365], [0.195, 5.469, 16.763], [2.087, 2.148, 24.28], [8.502, 5.839, 17.064], [9.566, 0.588, 20.142], [3.463, 6.201, 19.24], [2.088, 9.149, 24.279], [1.526, 7.69, 17.114], [3.232, 7.398, 23.856], [7.009, 0.398, 22.453], [4.48, 3.906, 22.269], [1.76, 0.398, 22.466], [10.081, 9.45, 15.782], [0.647, 2.148, 22.748], [5.586, 2.089, 20.617], [1.818, 2.524, 18.202], [2.952, 1.169, 19.193], [9.779, 9.144, 24.219], [8.484, 7.395, 23.846], [9.986, 3.78, 20.101], [7.336, 2.146, 24.268], [4.434, 0.327, 20.166], [4.774, 7.275, 20.039], [0.646, 9.147, 22.748], [0.276, 3.922, 15.377], [7.01, 3.898, 22.454], [5.81, 9.156, 20.546], [8.713, 3.825, 12.248], [0.808, 0.191, 17.631], [7.006, 7.396, 22.461], [3.232, 3.898, 23.856], [9.778, 5.646, 24.216], [8.483, 3.896, 23.844], [10.221, 2.361, 18.451], [8.881, 3.861, 16.196], [4.529, 5.649, 24.231], [8.341, 4.272, 18.802], [2.086, 5.649, 24.276], [6.732, 3.641, 20.062], [8.58, 7.234, 18.632], [6.0, 5.581, 20.545], [4.531, 9.151, 24.225], [5.892, 5.646, 22.752], [10.265, 5.366, 13.904], [7.888, 2.292, 14.244], [0.324, 7.301, 15.166], [3.135, 9.608, 16.83], [1.276, 4.237, 19.124], [3.948, 6.196, 16.376], [0.795, 10.234, 9.348], [1.596, 0.299, 15.24], [2.73, 9.638, 15.375], [5.748, 1.48, 17.429], [7.265, 9.15, 18.755], [3.447, 9.002, 19.776], [2.223, 8.434, 14.66], [6.537, 5.826, 16.662], [9.769, 1.318, 15.89], [6.934, 1.184, 16.478], [9.868, 8.404, 13.361], [5.248, 2.624, 12.631], [8.556, 10.128, 14.072], [6.365, 2.74, 18.168], [3.527, 4.705, 15.94], [0.295, 0.222, 16.183], [1.401, 2.645, 16.324], [5.747, 2.112, 14.551]]}, "notes_on_the_results": {"known_limit": "Where our DFT code holds a lanthanide's 4f shell in the core, it uses pslibrary's PAW files with an added f projector. That projector was set by agreement with VASP, so a repeat in VASP isn't wholly independent. "}, "run_times": ["melt and quench of 2 cells with the learned potential PET-MAD, 64 runs (168 atoms): 2,572 to 6,268 s each on 4 vCPUs (AMD EPYC, Intel Xeon).", "r²SCAN relaxation in our DFT code, 128 runs (168 atoms): 143 to 1,090 s each on 16 vCPUs (AMD EPYC, Intel Xeon).", "HSE06 single point in our DFT code, 4 runs (168 atoms): 658 to 1,428 s each on 16 vCPUs (AMD EPYC, Intel Xeon)."]}